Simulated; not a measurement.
{"material": "amorphous Si₈₆Al₁₄ oxynitride with 59% N", "family": "silicate glasses and oxynitrides", "design": {"base": "Si", "second": "Al", "second_percent": 14, "third": null, "third_percent": 0, "fourth": null, "fourth_percent": 0, "nitrogen": 59}, "nominal_atomic_percent": {"Al": 5.62, "N": 35.31, "O": 24.54, "Si": 34.53}, "method": "One cell of this glass, which learned potentials quenched from the melt and DFT then relaxed. One cell's values scatter about the glass's. Springs kept the hot anions from pairing. So fast a quench leaves more disorder than a real glass has, and the composition may really crystallise or unmix. VASP then calculated the cells in r²SCAN+rVV10 at one k-point, without spin. A cell counts as relaxed if no force is over 0.15 eV/Å. A learned potential proposes how the ions follow a strain or a field, and directions in which it slides are pinned. That can leave one cell's modulus a fifth too high. The moduli are Voigt's averages, an upper bound. Neighbours are counted within 1.32 times the cation's usual distance to its three nearest anions, and their means are over the cations. The mean bond length averages each kind of bond's median. The formation energy is from the elements' crystals and molecules, whose runs had their own cutoff and k-meshes, with no correction. The electrons' responses are plain r²SCAN's. The spectrum is of independent electrons on a finer mesh, with the empty bands raised by HSE06's shift. Tauc's line is fitted where α is 30,000 to 200,000 per cm, and no gap is given where it ends well below the cells' lowest transitions. The index is at 633 nm, from ε∞ in a finite field, with that spectrum's dispersion.", "check_against_measurements": {"summary": "Against measurements on dense films and bulk glasses of oxides and oxynitrides, this method's mean error, and its root-mean-square error in a change, were: density 1% low and 5% (45 cases); Young's modulus 18% low and 21% (29 cases); index 1% high and 3% (34 cases); dielectric constant κ 3% low and 37% (76 cases); Tauc gap 13% low and 23% (31 cases, and 1 with no value). Over amorphous materials of all sorts, they were 1% high and 2% for 50 bond lengths, and 1% high and 13% for 53 coordination numbers. No formation energy or thermal conductivity was compared.", "properties": {"density": {"bar": "met", "least_change_taken_as_resolved": "12%"}, "Young's modulus": {"bar": "missed, with an error in a change of 21% (23% among films), against a bar of 11% and 64% for predicting no change", "least_change_taken_as_resolved": "26%"}, "refractive index": {"bar": "missed, with an error in a change of 4.1% among films, against a bar of 3.5% and 19% for predicting no change", "least_change_taken_as_resolved": "7%"}, "dielectric constant κ": {"bar": "missed, with an error in a change of 37% (45% among films), against a bar of 15% and 90% for predicting no change", "least_change_taken_as_resolved": "45%"}, "Tauc gap": {"bar": "missed, with an error in a change of 23%, against a bar of 9% and 39% for predicting no change", "least_change_taken_as_resolved": "26%"}, "mean bond length": {"bar": "missed, with an error in a change of 2.7% among films, against a bar of 2% and 22% for predicting no change", "least_change_taken_as_resolved": "4%"}, "mean coordination number": {"bar": "missed, with an error in a change of 13% (15% among films), against a bar of 10% and 69% for predicting no change", "least_change_taken_as_resolved": "17%"}}}, "atoms_in_the_cell": {"Al": 5, "N": 35, "O": 25, "Si": 35}, "density_g_per_cm3": 2.83, "youngs_modulus_gpa": 187.696, "mean_coordination": 4.025, "mean_bond_length_angstrom": 1.725, "formation_energy_ev_per_atom": -1.809, "static_dielectric_constant": 6.857, "refractive_index": 1.828, "tauc_gap_ev": 4.983, "bulk_modulus_gpa": 133.66, "shear_modulus_gpa": 74.132, "electronic_dielectric_constant": 3.265, "hse06_gap_between_levels_at_gamma_ev": 3.835, "failures": [], "structure_from_the_learned_potential": {"cubic_cell_side_angstrom": 10.572, "positions_angstrom": {"Al": [[4.149, 8.239, 5.873], [2.803, 6.02, 5.881], [0.927, 3.161, 2.077], [3.705, 4.434, 1.363], [6.865, 2.662, 8.009]], "N": [[3.404, 1.875, 7.372], [2.053, 1.631, 4.206], [0.743, 1.242, 8.436], [6.035, 1.034, 7.378], [7.744, 8.016, 4.552], [4.136, 6.721, 4.774], [2.824, 7.634, 6.994], [4.723, 1.724, 3.656], [8.884, 8.051, 9.857], [9.975, 1.535, 4.761], [0.028, 4.072, 8.436], [0.966, 5.547, 5.872], [5.064, 7.314, 2.172], [8.881, 5.117, 0.03], [9.641, 2.451, 10.067], [1.012, 2.861, 6.409], [2.866, 4.58, 7.51], [8.016, 7.135, 1.781], [1.548, 8.945, 9.453], [8.105, 0.352, 0.323], [0.936, 4.301, 0.605], [0.304, 6.988, 0.559], [6.379, 8.661, 0.055], [0.554, 3.97, 3.7], [2.152, 8.602, 1.849], [6.827, 2.905, 9.963], [3.497, 3.836, 5.078], [10.44, 1.519, 2.01], [5.529, 3.693, 7.17], [5.953, 8.824, 6.461], [2.318, 6.303, 9.451], [3.578, 9.771, 4.755], [8.615, 2.217, 7.287], [0.761, 9.835, 3.981], [6.314, 10.448, 3.689]], "O": [[6.314, 5.73, 0.27], [7.332, 4.931, 8.494], [8.411, 7.67, 7.135], [0.046, 10.416, 10.511], [5.423, 0.587, 0.235], [6.528, 6.146, 6.325], [1.714, 0.068, 6.388], [4.901, 6.008, 8.452], [2.786, 3.151, 2.25], [3.902, 8.577, 0.174], [9.232, 5.819, 4.035], [7.964, 10.501, 5.838], [4.293, 10.105, 8.831], [8.761, 10.309, 3.31], [6.874, 2.113, 1.984], [3.855, 4.244, 10.213], [6.661, 5.819, 3.714], [4.704, 4.705, 2.721], [2.84, 6.1, 1.376], [0.252, 7.116, 8.055], [7.493, 9.843, 8.537], [0.873, 6.957, 3.639], [10.351, 8.946, 1.86], [9.989, 9.584, 7.942], [7.37, 2.203, 4.69]], "Si": [[1.842, 7.58, 8.363], [0.716, 2.651, 4.761], [6.814, 10.131, 7.122], [7.145, 7.611, 6.141], [7.821, 9.391, 10.074], [9.178, 6.791, 0.486], [4.523, 0.829, 7.938], [0.252, 5.559, 4.332], [3.928, 3.463, 6.637], [1.099, 4.423, 7.136], [10.201, 0.486, 3.388], [0.881, 8.448, 2.997], [9.673, 1.102, 0.538], [8.566, 1.625, 5.69], [7.289, 4.603, 10.12], [6.409, 7.208, 1.053], [7.691, 9.663, 4.29], [6.455, 1.658, 3.466], [3.347, 2.763, 3.823], [1.516, 5.872, 0.323], [5.06, 6.096, 3.502], [0.535, 10.211, 8.934], [10.187, 4.084, 10.127], [4.713, 0.088, 4.018], [3.533, 7.692, 1.493], [2.038, 10.572, 4.796], [3.543, 5.242, 8.968], [6.798, 1.532, 0.438], [1.74, 1.508, 7.129], [10.005, 2.417, 8.345], [7.996, 6.676, 3.46], [0.869, 8.693, 0.559], [5.013, 9.629, 10.287], [6.028, 5.248, 7.558], [9.525, 8.031, 8.225]]}}, "structure_relaxed_by_dft": {"cubic_cell_side_angstrom": 10.562, "positions_angstrom": {"Al": [[4.143, 8.228, 5.863], [2.809, 5.997, 5.88], [0.918, 3.157, 2.071], [3.697, 4.42, 1.357], [6.864, 2.67, 7.999]], "N": [[3.397, 1.893, 7.382], [2.051, 1.629, 4.207], [0.747, 1.247, 8.444], [6.03, 1.04, 7.336], [7.733, 8.002, 4.538], [4.137, 6.707, 4.772], [2.822, 7.619, 6.978], [4.712, 1.723, 3.645], [8.869, 8.041, 9.835], [9.966, 1.532, 4.76], [0.031, 4.078, 8.439], [0.96, 5.545, 5.868], [5.059, 7.3, 2.172], [8.866, 5.106, 0.041], [9.639, 2.444, 10.057], [0.99, 2.857, 6.42], [2.862, 4.597, 7.496], [8.008, 7.131, 1.773], [1.548, 8.946, 9.439], [8.096, 0.351, 0.327], [0.933, 4.304, 0.611], [0.303, 6.989, 0.549], [6.371, 8.642, 0.054], [0.564, 3.968, 3.701], [2.153, 8.597, 1.848], [6.808, 2.889, 9.953], [3.475, 3.834, 5.077], [10.436, 1.519, 2.011], [5.519, 3.692, 7.162], [5.944, 8.81, 6.447], [2.326, 6.314, 9.448], [3.567, 9.749, 4.746], [8.605, 2.223, 7.274], [0.757, 9.822, 3.993], [6.303, 10.435, 3.686]], "O": [[6.3, 5.718, 0.271], [7.33, 4.897, 8.487], [8.41, 7.67, 7.114], [0.045, 10.397, 10.508], [5.409, 0.569, 0.27], [6.544, 6.128, 6.317], [1.722, 0.075, 6.394], [4.912, 6.012, 8.442], [2.773, 3.144, 2.241], [3.894, 8.551, 0.161], [9.228, 5.813, 4.027], [7.962, 10.483, 5.829], [4.312, 10.107, 8.825], [8.751, 10.302, 3.302], [6.881, 2.114, 1.987], [3.851, 4.242, 10.197], [6.659, 5.793, 3.697], [4.687, 4.682, 2.726], [2.841, 6.089, 1.378], [0.259, 7.12, 8.039], [7.477, 9.847, 8.532], [0.879, 6.951, 3.628], [10.335, 8.943, 1.864], [9.974, 9.589, 7.933], [7.358, 2.199, 4.689]], "Si": [[1.849, 7.581, 8.352], [0.718, 2.648, 4.765], [6.801, 10.118, 7.112], [7.138, 7.6, 6.126], [7.809, 9.38, 10.068], [9.169, 6.787, 0.478], [4.526, 0.837, 7.918], [0.259, 5.557, 4.327], [3.921, 3.465, 6.632], [1.091, 4.427, 7.134], [10.194, 0.483, 3.385], [0.884, 8.448, 2.999], [9.66, 1.099, 0.544], [8.558, 1.618, 5.683], [7.278, 4.584, 10.12], [6.398, 7.196, 1.051], [7.681, 9.648, 4.273], [6.441, 1.658, 3.462], [3.342, 2.766, 3.813], [1.514, 5.873, 0.322], [5.055, 6.077, 3.499], [0.539, 10.207, 8.923], [10.173, 4.079, 10.125], [4.704, 0.086, 4.021], [3.531, 7.684, 1.493], [2.038, 10.56, 4.799], [3.546, 5.254, 8.958], [6.785, 1.521, 0.444], [1.74, 1.515, 7.139], [9.997, 2.422, 8.326], [7.989, 6.663, 3.446], [0.863, 8.704, 0.552], [5.005, 9.611, 10.28], [6.032, 5.24, 7.549], [9.516, 8.031, 8.213]]}}, "run_times": ["melt and quench on the learned potential PET-MAD-S 1.6 (with VASP's single points, to correct its pressure), 6 runs (100 to 102 atoms): 3,700 to 8,572 s each on 4 vCPUs (AMD EPYC, Intel Xeon).", "r²SCAN+rVV10 relaxation in VASP, 6 runs (100 to 102 atoms): 276 to 392 s each on 16 vCPUs (AMD EPYC).", "r²SCAN response to a field in VASP, 4 runs (100 to 102 atoms): 957 to 1,283 s each on 16 vCPUs (AMD EPYC).", "r²SCAN+rVV10 force constants in VASP, 4 runs (100 to 102 atoms): 597 to 851 s each on 16 vCPUs (AMD EPYC).", "r²SCAN+rVV10 elastic constants in VASP, 6 runs (100 to 102 atoms): 480 to 1,012 s each on 16 vCPUs (AMD EPYC).", "HSE06 levels in VASP, 4 runs (100 to 102 atoms): 133 to 184 s each on 16 vCPUs (AMD EPYC).", "r²SCAN optical spectrum in VASP, 4 runs (100 to 102 atoms): 388 to 647 s each on 16 vCPUs (AMD EPYC)."]}